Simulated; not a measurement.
{"formula": "PuZnPO", "space_group": "R-3m", "property": "effective masses", "method": {"name": "r²SCAN without spin–orbit coupling or phonons, as the bare bands' conductivity masses, averaged over each edge's carriers at 300 K", "program": "The DFT code and BoltzTraP2 26.3.1", "known_error": "We have no test on magnets or on f bands, whose masses depend strongly on the functional."}, "notes": ["A carrier's mass is the harmonic mean over directions.", "The distance to the next band is the least at one k-point, among the states within 0.1 eV of the edge.", "The masses are averaged over magnetic domains.", "The moments are held in their order, which a real crystal may have lost at 300 K. Another order, even of nearly the same energy, can halve or double a heavy mass.", "In reality an actinide's 5f bands are much changed by spin–orbit coupling and by correlation, which are left out, so the figures for any edge that is made of them are only a rough guide.", "The remaining notes are on the crystal's structure and ground state.", "A partly filled 5f shell has several states in r²SCAN, and a calculation can end in one that is up to 0.1 eV per atom above the lowest, with another gap and another ranking of the magnetic orders.", "r²SCAN puts the filled 5f levels of plutonium too high and the empty ones too low, so the real gap may be much wider than r²SCAN's.", "The ground state's two gaps alone don't show whether spin–orbit coupling has inverted the bands.", "r²SCAN can choose the wrong magnetic order, or give one to a crystal that really has none."], "caution": "Some of these results are doubtful; see the notes after them.", "values": {"electron_mass_mₑ": 1.3, "electron_masses_by_direction_mₑ": {"in the ab plane": 2.6, "along c": 0.64}, "electron_density_of_states_mass_mₑ": 2.0, "effective_density_of_conduction_states_at_300_K_per_cm3": 6.9e+19, "distance_to_the_next_conduction_band_of_its_spin_eV": 0.13, "hole_mass_mₑ": 1.7, "hole_masses_by_direction_mₑ": {"in the ab plane": 3.5, "along c": 0.83}, "hole_density_of_states_mass_mₑ": 5.3, "effective_density_of_valence_states_at_300_K_per_cm3": 3e+20, "distance_to_the_next_valence_band_of_its_spin_eV": 0.0}, "structure": {"cell": {"a": 3.947, "c": 30.783}, "sites": [["Pu", "6c", 0, 0, 0.1183], ["Zn", "6c", 0, 0, 0.3036], ["P", "6c", 0, 0, 0.3861], ["O", "6c", 0, 0, 0.1941]], "relaxed_in": "r²SCAN", "starting_structure": "a calculated one, made by putting other elements into a structure from the Materials Project or the Crystallography Open Database and relaxing it with the learned potential PET-OMat"}, "ground_state": {"method": "r²SCAN", "program": "dft", "energy_above_hull_meV_per_atom": 0, "magnetic_order": "antiferromagnetic"}, "notes_on_the_results": {"notes": ["HSE06 puts a band edge in another valley, so the masses may differ from these.", "The gap of these bands, 0.29 eV, is well under HSE06's, 1.55, so their edges may be other states than the real ones, or have other shapes.", "The magnetic cell is twice as large as the crystal's primitive cell. That folds the bands, so the next band can be the same one, brought from another wavevector.", "The remaining notes are on the crystal's structure and ground state.", "The ground state's moments on plutonium are the spins alone, without the orbital moments that spin–orbit coupling brings. The real moments on plutonium, and their order, may be quite different, or they may vanish.", "In its magnetic order, a distortion strains the crystal by up to 0.6% and shifts atoms by up to 0.02 Å, which is averaged out in the structure that is given."]}, "run_times": {"this_property": ["r²SCAN single point with band energies, 7 runs (16 atoms, 144 k-points, spin-polarised): from 53 s (bands at 1 k-point) to 2.3 min (bands at 320 k-points) on 16 vCPUs, summing to 11 min.", "BoltzTraP2, band interpolation and Boltzmann transport (16 atoms, 16 bands, 785 irreducible k-points): 34 s on 4 vCPUs (Intel Xeon).", "Together these used 3.0 vCPU-hours."]}}